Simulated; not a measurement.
{"property": "core-level binding energies and their shifts (XPS)", "surface": "bare GaAs(110)", "species": "GaMe3 (trimethylgallium), adsorbed whole. Its Ga is bonded to 1 As of the surface.", "structure_from": "r²SCAN+rVV10 in our DFT code relaxed it, after a search with a learned potential. It's the lowest structure found in which the adsorbate stays whole, but the search also met a lower product of a reaction. In that functional it lies at -0.98 eV from the clean slab and the free adsorbate.", "series": ["Core levels after adsorption of the compounds MMe3 on bare GaAs(110), changing the central atom M", "Core levels after adsorption of GaMe3 on the bare (110) faces of zinc-blende semiconductors, changing the compound"], "slab": "The slab was cut from the bulk crystal, with 5 atomic layers and a bare, relaxed back. The lowest 2 are held. Here its cell has 31 Ga, 30 As, 3 C and 9 H in all, on 1.35 nm², which makes 0.74 of the added species per nm².", "definition": "A binding energy is the energy that takes one electron out of that atom's core shell, with the other electrons relaxed and the nuclei held, as in the main line of an X-ray photoelectron spectrum (XPS). It counts from the clean face's vacuum level, with the substrate's own lines held where they are on the clean face, as spectra are aligned in practice. A measured spectrum counts from the sample's Fermi level, and so lies several eV lower, so it's the distances between the lines here, the substrate's included, that compare with one. A shift is this line less the other, so that a positive one is a higher binding energy. Its initial-state part is the change in the depth of the shell's Kohn–Sham level without a hole, and its final-state part is the rest, which is negative where the hole is better screened. Satellites, multiplets and vibrations are left out.", "method": "Plane-wave PAW DFT in VASP 6.6.1, in r²SCAN, HSE06 and PBEsol, all on that one structure, with a cutoff of 450 eV, real-space projectors, Gaussian smearing of 0.05 eV, a shifted 2×2 mesh, and the Coulomb kernel cut off across the vacuum. The PAW files are Ga_d, As_GW, C and H. Each energy is the difference of two self-consistent total energies, with and without the hole (ΔSCF). The hole is spherical and has no spin, and the rest of the core is frozen. The runs have no spin. The electron leaves the slab. Our own classical correction turns the thin slab, with a hole in every cell, into a thick solid with one hole. It treats the hole as a charge in a layered dielectric (after Komsa and Pasquarello, Phys. Rev. Lett. 110, 095505, 2013), whose permittivity is the slab's own answer to a field in r²SCAN. With a hole the bands' fillings are held, with few or no empty bands, so VASP's warnings of too few bands and of their order are expected. The energy is minimised until a step gains under 3 meV, or for at most 16 steps (twice, if those still gain over 30), in PBEsol from the ground state's orbitals, and then in each other functional from the last one's. That aims at the state which grows out of the ground state, though where the hole pulls an empty level down, electrons can drift into it. HSE06 took one point of that mesh, plus r²SCAN's change from there to the whole mesh. Charges are Bader's, from critic2, and count the hole's own. They're only a rough guide to a shift, since a hole makes its atom's basin swell, and the border between two atoms of one element moves easily. So a species' gain of Bader electrons overstates what the hole draws from the slab, most of all where its atom is bonded to the surface. A bond here is a distance within about 0.4 Å of the sum of two covalent radii.", "scale": "The calculation gives only differences, so each functional is made to match one measured line of each element, which no shift depends on: Ga 2p3/2 at 1116.4 eV from the Fermi level in gallium (as given by the X-Ray Data Booklet), with HSE06 made to match r²SCAN on GaMe3 gas instead; C 1s at 290.84 eV in CH4 gas (as given by Wang and Chong, 2025); As 3d5/2 at 41.7 eV from the Fermi level in arsenic (as given by the X-Ray Data Booklet), with HSE06 made to match r²SCAN on AsH3 gas instead. ", "known_errors": "Our lab check was on bare and ended faces of Si, Ge, diamond and SiC, small organic molecules on Si and Ge, and bare III–V faces. r²SCAN missed 31 measured shifts between two lines of one element in one sample by 0.12 eV on average, or 25% of their mean size (HSE06 by 0.12 eV and PBEsol by 0.14 eV), and by 0.6 at most, and had the right sign in 24 of the 25 of 0.2 eV or more. It missed 6 distances between lines of unlike elements by 0.17 eV on average, or 0.06% (HSE06 by 0.16 eV and PBEsol by 0.24 eV), and by 0.3 at most. In a change of those from one species or surface to another it missed by 0.23 eV, or 25% of the changes' mean size. That met our own marks. It had no case like this one, with such a species on this sort of substrate, so these values' errors may be larger. The scale of Ga and As is set in a metallic crystal, and carries over to other materials less well. On such scales r²SCAN's binding energies of gases were off from measurements by -0.1 to +0.1 eV for Sn, -1.2 to -0.3 eV for Ti, -1.1 to -0.3 eV for Cr, +0.3 to +0.4 eV for Fe and +0.2 to +0.9 eV for Co (at most 0.3%), and no other element was tested. A distance between such a line and another element's has that error too, and shifts between like compounds should be surer. On the molecules by which we chose the PAW files, r²SCAN's shifts differed on average from those of all-electron PySCF, whose whole core relaxes, by 0.04 eV for Ga (2%; 4 molecules; 0.29 eV in the final-state part alone), 0.05 eV for C (1%; 10 molecules; 0.03 eV in the final-state part alone) and 0.07 eV for As (3%; 3 molecules; 0.03 eV in the final-state part alone). In tests on a few insulators and semiconductors, a line moved by 0.03 eV on average and 0.16 at most with the holes twice as far apart, at the same coverage (21 holes, in PBEsol); by 0.03 eV on average and 0.10 at most with a thicker slab (9 holes, in PBEsol); by 0.01 eV on average and 0.08 at most with a finer k-mesh (15 holes, in PBEsol); by 0.03 eV on average and 0.13 at most with a cutoff of 600 eV and exact projectors (9 holes, in r²SCAN). Between our thin slabs of one compound, the distance of the substrate's own lines from each other varies by up to about 0.4 eV (0.7 in SrTiO₃). No shift of a surface species from a free molecule was checked against measurements, and such a one also has the error of the face's vacuum level. The lines are for this coverage, and include the field of the species in the other cells. In three PBEsol tests outside metals, a quarter of the coverage moved a line by 0.14 to 0.37 eV, or 14 to 27% of the species' change to the vacuum level. A line also depends on its structure: bonds 0.02 Å shorter moved one molecule's Hf 4f by 0.22 eV.", "substrate": {"about": "Its own lines are of a hole on one atom near the clean slab's middle, which is only 4 Å under its outermost atoms, moved by their initial-state shifts to the mean of that element's atoms there.", "binding_energy_eV": {"Ga 2p3/2": {"r²SCAN": 1121.82, "HSE06": 1121.84, "PBEsol": 1121.66}, "As 3d5/2": {"r²SCAN": 45.7, "HSE06": 45.74, "PBEsol": 45.76}}, "electronic_permittivity_in_the_slab's_middle_in_r²SCAN": 12.5, "change_of_the_vacuum_level_from_the_clean_face's_in_r²SCAN_eV": -0.03}, "lines": [{"line": "Ga 2p3/2", "atom": "Ga1", "which_is": "Ga in GaMe3, bonded to 3 C, and to As of the surface", "atoms_like_it_with_itself": 1, "bond_lengths_ang": {"C": [1.96, 2.01, 2.01], "surface As": [2.68]}, "height_over_the_clean_face's_outermost_heavy_atom_ang": 2.0, "binding_energy_eV": {"r²SCAN": 1121.02, "HSE06": 1120.99, "PBEsol": 1120.91}, "shifts": [{"from": "the substrate's own line", "eV": {"r²SCAN": -0.8, "HSE06": -0.85, "PBEsol": -0.74}, "initial-state_part_in_r²SCAN_eV": -1.58, "final-state_part_in_r²SCAN_eV": 0.78}, {"from": "free GaMe3's Ga bonded to 3 C", "eV": {"r²SCAN": -2.14, "HSE06": -2.17, "PBEsol": -2.16}, "initial-state_part_in_r²SCAN_eV": 0.0, "final-state_part_in_r²SCAN_eV": -2.14}], "in_r²SCAN": {"bader_charge_without_and_with_the_hole_e": [1.21, 1.39], "species'_gain_of_bader_electrons_with_the_hole": 0.38, "correction_for_the_hole's_images_already_included_eV": 2.47}}, {"line": "C 1s", "atom": "C2", "which_is": "C in GaMe3, bonded to 3 H and Ga", "atoms_like_it_with_itself": 1, "bond_lengths_ang": {"H": [1.09, 1.09, 1.09], "Ga": [1.96]}, "height_over_the_clean_face's_outermost_heavy_atom_ang": 3.5, "binding_energy_eV": {"r²SCAN": 288.16, "HSE06": 288.14, "PBEsol": 288.24}, "shifts": [{"from": "free GaMe3's C bonded to 3 H and Ga", "eV": {"r²SCAN": -1.41, "HSE06": -1.45, "PBEsol": -1.44}, "initial-state_part_in_r²SCAN_eV": 0.07, "final-state_part_in_r²SCAN_eV": -1.48}], "in_r²SCAN": {"bader_charge_without_and_with_the_hole_e": [-0.42, -1.2], "species'_gain_of_bader_electrons_with_the_hole": 0.21, "correction_for_the_hole's_images_already_included_eV": 2.81}}, {"line": "C 1s", "atom": "C3", "which_is": "C in GaMe3, bonded to 3 H and Ga", "atoms_like_it_with_itself": 2, "bond_lengths_ang": {"H": [1.09, 1.09, 1.1], "Ga": [2.01]}, "height_over_the_clean_face's_outermost_heavy_atom_ang": 1.7, "binding_energy_eV": {"r²SCAN": 288.13, "HSE06": 288.12, "PBEsol": 288.17}, "shifts": [{"from": "free GaMe3's C bonded to 3 H and Ga", "eV": {"r²SCAN": -1.45, "HSE06": -1.48, "PBEsol": -1.51}, "initial-state_part_in_r²SCAN_eV": 0.63, "final-state_part_in_r²SCAN_eV": -2.08}], "in_r²SCAN": {"bader_charge_without_and_with_the_hole_e": [-0.42, -1.25], "species'_gain_of_bader_electrons_with_the_hole": 0.23, "correction_for_the_hole's_images_already_included_eV": 2.43}}, {"line": "As 3d5/2", "atom": "As4", "which_is": "surface As bonded to 3 Ga, and to Ga of the species", "atoms_like_it_with_itself": 1, "bond_lengths_ang": {"Ga": [2.42, 2.42, 2.49], "species Ga": [2.68]}, "height_over_the_clean_face's_outermost_heavy_atom_ang": -0.1, "binding_energy_eV": {"r²SCAN": 45.71, "HSE06": 45.75, "PBEsol": 45.77}, "shifts": [{"from": "the substrate's own line", "eV": {"r²SCAN": 0.01, "HSE06": 0.01, "PBEsol": 0.01}, "initial-state_part_in_r²SCAN_eV": -0.11, "final-state_part_in_r²SCAN_eV": 0.12}], "in_r²SCAN": {"bader_charge_without_and_with_the_hole_e": [-0.71, -0.75], "correction_for_the_hole's_images_already_included_eV": 2.14}}], "agreement_of_the_functionals": {"shifts_whose_sign_they_agree_on": 4, "shifts_whose_sign_they_disagree_on": 0, "other_shifts_within_0.1_eV_of_zero_in_one_or_more": 1, "their_mean_span": "0.05 eV, or 4% of the shifts' mean size"}, "clean_face's_top_atoms'_binding_energies_in_r²SCAN_eV": ["As bonded to 3 Ga, 0.0 Å deep: 45.49", "Ga bonded to 3 As, 0.7 Å deep: 1122.11"], "structure": {"about": "In Å, with z along the outward normal. The atoms with lines are numbered, and the rest of the species and the slab's nearest atoms follow.", "cell_ang": [[11.98, 0.0, 0.0], [0.0, 11.295, 0.0], [0.0, 0.0, 23.0]], "atoms": ["Ga1 0.00 0.00 0.00", "C2 0.01 -1.33 1.45", "C3 -1.65 1.08 -0.36", "As4 0.00 -1.61 -2.14", "H -1.83 1.00 -1.44", "H -1.45 2.12 -0.07", "H -2.56 0.74 0.14", "H 0.00 -0.82 2.42", "H 0.90 -1.96 1.41", "H -0.88 -1.97 1.41", "C 1.65 1.09 -0.36", "H 2.56 0.75 0.13", "H 1.83 1.00 -1.45", "H 1.44 2.12 -0.08", "Ga 2.00 2.88 -2.58", "Ga -2.00 2.88 -2.59", "Ga 2.06 -2.75 -2.71", "Ga -2.06 -2.75 -2.71", "Ga 0.00 -0.28 -4.24", "As 2.00 1.13 -4.28", "As -2.00 1.13 -4.28", "As 0.00 4.14 -2.04", "As 4.01 -1.51 -2.03", "As -4.01 -1.52 -2.03"]}, "run_times": ["the ground state of a slab in VASP, in PBEsol and then r²SCAN, with its answer to a field (73 atoms): 640 s on 16 vCPUs (AMD EPYC).", "the ground state of a slab in VASP, in PBEsol and then r²SCAN and then HSE06 (73 atoms): 1,022 s on 16 vCPUs (Intel Xeon).", "a core hole of a slab in VASP, in PBEsol and then r²SCAN, 4 runs (73 atoms): 321 to 388 s each on 16 vCPUs (AMD EPYC, Intel Xeon).", "a core hole of a slab in VASP, in PBEsol and then r²SCAN and then HSE06, 4 runs (73 atoms): 776 to 900 s each on 16 vCPUs (AMD EPYC, Intel Xeon)."]}